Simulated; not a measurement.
{"formula": "Ta4Co5Sb5", "space_group": "I-4", "property": "orbital make-up of the electronic states", "method": {"name": "r²SCAN, with Löwdin's projections of the states", "program": "our DFT code", "known_error": "In our tests on 61 crystals, our DFT code and VASP agreed within 0.05 eV on a centre and 1 point on a share nine times in ten, but another choice of orbitals often changes a share by 10 to 60% of itself, and typically moves a centre by 0.1 eV, or by 0.3 for an early metal's d and 0.7 for a metal's p."}, "notes": ["Our DFT code projects the states on free atoms' orbitals, made orthogonal by Löwdin's method, and our own script averages over energy, so counts and shares are approximate.", "A shell's centre is the mean energy of the middle 80% of its filled states, over all its element's atoms, and its marks are the means around their 10% and 90% points. Its count includes its share of the bonds, so a formally empty shell has one too.", "Energies are from the valence-band top, and states are counted down to −12 eV, or −17 for Ta 5d, Sb 5s and Sb 5p. A shell may have gaps between its marks, so its centre is a mean and needn't be a level. Weight in a distant band can pull a mark far out, and the centre too.", "The shares of the highest filled and the lowest empty state are means over any states that are degenerate with them. Those within 0.3 eV can differ, since a flatter band nearby can outweigh that state.", "The rest of the states lies in shells that aren't named, such as most elements' outer s, or in no orbital, as between the atoms. Most metals' empty p shells aren't projected on, so their neighbours' counts and shares take in part of that weight.", "These states are calculated without spin–orbit coupling, which would split Sb 5p and Ta 5d.", "The remaining notes are on the crystal's structure and ground state.", "The gap in r²SCAN is typically 20 to 30% too narrow, by our tests."], "values": {"filled_shells": {"Ta 5d": {"electrons_per_atom": 4.1, "centre_eV": -2.32, "lower_mark_eV": -5.8, "upper_mark_eV": -0.5}, "Co 3d": {"electrons_per_atom": 8.0, "centre_eV": -1.57, "lower_mark_eV": -3.3, "upper_mark_eV": -0.5}, "Sb 5s": {"electrons_per_atom": 1.5, "centre_eV": -9.92, "lower_mark_eV": -10.9, "upper_mark_eV": -6.2}, "Sb 5p": {"electrons_per_atom": 3.6, "centre_eV": -3.47, "lower_mark_eV": -5.6, "upper_mark_eV": -0.8}}, "shares_within_0.3_eV_of_the_valence_band_top_percent": {"Co 3d": 58, "Ta 5d": 20, "Sb 5p": 16, "Sb 5s": 1, "the rest": 6}, "shares_within_0.3_eV_of_the_conduction_band_bottom_percent": {"Co 3d": 49, "Ta 5d": 35, "Sb 5p": 12, "Sb 5s": 1, "the rest": 3}, "shares_of_the_highest_filled_state_percent": {"Co 3d": 51, "Ta 5d": 25, "Sb 5p": 16, "the rest": 8}, "shares_of_the_lowest_empty_state_percent": {"Co 3d": 56, "Ta 5d": 30, "Sb 5p": 11, "the rest": 3}}, "structure": {"cell": {"a": 9.262, "c": 5.913}, "sites": [["Ta", "8g", 0.0965, 0.199, 0.2546], ["Co", "2a", 0, 0, 0], ["Co", "8g", 0.1081, 0.7133, 0.4781], ["Sb", "2c", 0, 0.5, 0.25], ["Sb", "8g", 0.0913, 0.2177, 0.7556]], "relaxed_in": "r²SCAN", "starting_structure": "a calculated one from the Open Quantum Materials Database"}, "ground_state": {"method": "r²SCAN", "program": "our DFT code", "energy_above_hull_meV_per_atom": 0, "magnetic_order": "none"}, "run_times": {"this_property": ["Our DFT code, r²SCAN single point with density of states (14 atoms, 5×5×5 k-mesh, 11×11×11 k-mesh for the density of states): 77 s on 16 vCPUs (AMD EPYC)."]}}